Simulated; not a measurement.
{"formula": "TaRhS4", "space_group": "Pmn2_1", "property": "electric field gradients and quadrupole couplings", "method": {"name": "r²SCAN+rVV10", "program": "dft", "known_error": "In our tests on 74 crystals, 83 quadrupole couplings of various elements lay typically 10% from the measured ones, and within 25% four times in five, though small ones can be far off."}, "notes": ["The gradients are for atoms at rest. Vzz is the tensor's principal value of largest size. A coupling is the size of eQVzz/h, for the isotope's tabulated quadrupole moment Q (Stone, IAEA, INDC(NDS)-0833, 2021). A site's number counts its element's sites in the structure's order.", "Spin–orbit coupling is left out, which can move the gradients at and beside Ta. In our tests it moved some heavy elements' by next to nothing, and Bi's in Bi₂Se₃ by over half."], "caution": "The crystal's structure or ground state is in some doubt; see the notes after the results.", "values": {"sites": {"Rh1": {"Vzz_1e21_V_per_m2": 3.13, "asymmetry": 0.16}, "Rh2": {"Vzz_1e21_V_per_m2": 3.36, "asymmetry": 0.18}, "Ta1": {"Vzz_1e21_V_per_m2": -16.8, "asymmetry": 0.09, "isotope": "181Ta", "quadrupole_coupling_size_MHz": 1291, "highest_NQR_line_MHz": 276}, "Ta2": {"Vzz_1e21_V_per_m2": -16.6, "asymmetry": 0.07, "isotope": "181Ta", "quadrupole_coupling_size_MHz": 1276, "highest_NQR_line_MHz": 273}, "S1": {"Vzz_1e21_V_per_m2": -5.61, "asymmetry": 0.02, "Vzz_axis": "at 56° to its shortest bond (to Rh)", "isotope": "33S", "quadrupole_coupling_size_MHz": 9.41, "highest_NQR_line_MHz": 4.71}, "S2": {"Vzz_1e21_V_per_m2": 8.02, "asymmetry": 0.16, "Vzz_axis": "at 17° to its shortest bond (to Rh)", "isotope": "33S", "quadrupole_coupling_size_MHz": 13.5, "highest_NQR_line_MHz": 6.76}, "S3": {"Vzz_1e21_V_per_m2": -3.41, "asymmetry": 0.27, "Vzz_axis": "at 75° to its shortest bond (to Ta)", "isotope": "33S", "quadrupole_coupling_size_MHz": 5.73, "highest_NQR_line_MHz": 2.9}, "S4": {"Vzz_1e21_V_per_m2": 8.06, "asymmetry": 0.17, "Vzz_axis": "at 16° to its shortest bond (to Rh)", "isotope": "33S", "quadrupole_coupling_size_MHz": 13.5, "highest_NQR_line_MHz": 6.8}, "S5": {"Vzz_1e21_V_per_m2": -3.64, "asymmetry": 0.21, "Vzz_axis": "at 74° to its shortest bond (to Ta)", "isotope": "33S", "quadrupole_coupling_size_MHz": 6.1, "highest_NQR_line_MHz": 3.07}, "S6": {"Vzz_1e21_V_per_m2": -10.1, "asymmetry": 0.2, "Vzz_axis": "towards a neighbouring Ta", "isotope": "33S", "quadrupole_coupling_size_MHz": 16.9, "highest_NQR_line_MHz": 8.52}, "S7": {"Vzz_1e21_V_per_m2": -5.63, "asymmetry": 0.03, "Vzz_axis": "at 56° to its shortest bond (to Rh)", "isotope": "33S", "quadrupole_coupling_size_MHz": 9.46, "highest_NQR_line_MHz": 4.73}, "S8": {"Vzz_1e21_V_per_m2": -10.0, "asymmetry": 0.2, "Vzz_axis": "towards a neighbouring Ta", "isotope": "33S", "quadrupole_coupling_size_MHz": 16.8, "highest_NQR_line_MHz": 8.45}}}, "structure": {"cell": {"a": 3.447, "b": 11.398, "c": 11.79}, "sites": [["Rh", "2a", 0, 0.0347, 0], ["Rh", "2a", 0, 0.2357, 0.498], ["Ta", "2a", 0, 0.5527, 1.001], ["Ta", "2a", 0, 0.7535, 0.4986], ["S", "2a", 0, 0.057, 0.3955], ["S", "2a", 0, 0.1907, 0.8635], ["S", "2a", 0, 0.3528, 0.1108], ["S", "2a", 0, 0.3907, 0.636], ["S", "2a", 0, 0.5535, 0.3899], ["S", "2a", 0, 0.7018, 0.8675], ["S", "2a", 0, 0.8563, 0.102], ["S", "2a", 0, 0.9039, 0.6311]], "relaxed_in": "r²SCAN+rVV10", "starting_structure": "a guess, made by putting other elements into another crystal's structure, and relaxing or resizing it with learned potentials"}, "ground_state": {"method": "r²SCAN+rVV10", "program": "dft", "energy_above_hull_meV_per_atom": 0, "magnetic_order": "none"}, "notes_on_the_results": {"notes": ["By Löwdin's projections, S4's p orbital along the axis of Vzz holds 1.37 electrons, and the two across it 1.53 each on average; S6's p orbital along the axis of Vzz holds 1.57 electrons, and the two across it 1.39 each on average; S8's p orbital along the axis of Vzz holds 1.57 electrons, and the two across it 1.40 each on average. These counts move charge from anions to cations, so they compare only between sites with like neighbours, and to about 0.03 electron. In our tests an imbalance of under 0.2 electron followed the gradient poorly.", "The remaining notes are on the crystal's structure and ground state.", "At its size, the gap in r²SCAN+rVV10 is typically 20 to 40% too narrow, by our tests, and can be under half the real one."]}, "run_times": {"this_property": ["r²SCAN+rVV10 single point with electric field gradients (24 atoms, 96 k-points): 22 s on 16 vCPUs (AMD EPYC).", "r²SCAN+rVV10 single point (24 atoms, 96 k-points): 28 s on 16 vCPUs (AMD EPYC).", "Together these used 13 vCPU-minutes."]}}